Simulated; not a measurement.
{"formula": "K2MgPuCl6", "space_group": "P2_1/c", "property": "orbital make-up of the electronic states", "method": {"name": "r²SCAN+U (U = 1 eV on Pu), with Löwdin's projections of the states", "program": "dft", "known_error": "We haven't tested it with a U on an f shell, and without a U another choice of orbitals often changes a share by 10 to 60% of itself, and typically moves a centre by 0.1 eV, or by 0.3 for an early metal's d and 0.7 for a metal's p."}, "notes": ["The DFT code projects the states on free atoms' orbitals, made orthogonal by Löwdin's method, and our own script averages over energy, so counts and shares are approximate.", "A shell's centre is the mean energy of the middle 80% of its filled states, over all its element's atoms, and its marks are the means around their 10% and 90% points. Its count includes its share of the bonds, so a formally empty shell has one too.", "Energies are from the valence-band top, and states are counted down to −12 eV, or −17 for K 3p, Pu 6d and Cl 3p. A shell may have gaps between its marks, so its centre is a mean and needn't be a level. Weight in a distant band can pull a mark far out, and the centre too.", "The U lowers the filled states of the shell that it acts on and raises the empty ones, so these figures depend on its size.", "In reality the 5f states of Pu are much changed by spin–orbit coupling and by correlation, which are left out, so their figures are only a rough guide.", "The shares of the highest filled and the lowest empty state are means over any states that are degenerate with them. Those within 0.3 eV can differ, since a flatter band nearby can outweigh that state.", "The d shell of Pu is wide enough to take in part of the neighbours' states, so its weight in the filled states can be too high.", "The remaining notes are on the crystal's structure and ground state.", "In our tests, r²SCAN+U put plutonium's dihalides, Pu₂Cl₅ and Pu₂Br₅ 40 to 110 meV per atom below mixtures of the metal and the trihalide. That is doubtful, since a study of the phase diagram of Pu and PuCl₃ found no lower chloride (Los Alamos report LADC-5728).", "With spin–orbit coupling a gap in r²SCAN+U is usually too narrow, so it needn't be nearer the real one than the gap without.", "r²SCAN+U can choose the wrong magnetic order, or give one to a crystal that really has none."], "caution": "Some of these results are doubtful; see the notes after them.", "values": {"filled_shells": {"K 3p": {"electrons_per_atom": 5.9, "centre_eV": -15.88, "lower_mark_eV": -15.9, "upper_mark_eV": -15.8}, "Pu 6d": {"electrons_per_atom": 0.9, "centre_eV": -6.1, "lower_mark_eV": -7.0, "upper_mark_eV": -5.3}, "Pu 5f": {"electrons_per_atom": 6.0, "centre_eV": -0.37, "lower_mark_eV": -0.9, "upper_mark_eV": 0.0}, "Cl 3p": {"electrons_per_atom": 5.6, "centre_eV": -5.77, "lower_mark_eV": -6.9, "upper_mark_eV": -5.1}}, "shares_within_0.3_eV_of_the_valence_band_top_percent": {"Pu 5f": 97, "Cl 3p": 1, "the rest": 1}, "shares_within_0.3_eV_of_the_conduction_band_bottom_percent": {"Pu 6d": 3, "Cl 3p": 3, "Pu 5f": 1, "the rest": 93}, "shares_of_the_highest_filled_state_percent": {"Pu 5f": 96, "Cl 3p": 3, "the rest": 1}, "shares_of_the_lowest_empty_state_percent": {"Pu 6d": 1, "Cl 3p": 1, "the rest": 99}, "other_spins_edge_below_the_valence_band_top_eV": 4.93, "other_spins_edge_above_the_conduction_band_bottom_eV": 0.26, "top_and_bottom_have_opposite_spins": false}, "structure": {"cell": {"a": 7.185, "b": 7.497, "c": 12.511, "beta": 124.41}, "sites": [["K", "4e", 0.225, 0.0689, 0.7476], ["Mg", "2a", 0, 0, 0], ["Pu", "2d", 0.5, 0, 0.5], ["Cl", "4e", 0.1265, 0.217, 0.4463], ["Cl", "4e", 0.2355, 0.6857, 0.4514], ["Cl", "4e", 0.3308, 0.0275, 0.2318]], "relaxed_in": "r²SCAN+U (U = 1 eV on Pu)", "starting_structure": "a calculated one from the Alexandria database"}, "ground_state": {"method": "r²SCAN+U", "program": "dft", "energy_above_hull_meV_per_atom": 29, "magnetic_order": "ferromagnetic", "kind_of_order_is_decided_in_this_method": false}, "notes_on_the_results": {"notes": ["The highest energy at which K 3p holds most of the states is −15.81 eV, and the next band begins 7.85 eV above that.", "The rest of the states lies in shells that aren't named, such as most elements' outer s, or in no orbital, as between the atoms. At the conduction-band bottom it is so large that the named shells are a poor description. Most metals' empty p shells aren't projected on, so their neighbours' counts and shares take in part of that weight.", "The remaining notes are on the crystal's structure and ground state.", "The ground state's moments on plutonium are the spins alone, without the orbital moments that spin–orbit coupling brings. The real moments on plutonium, and their order, may be quite different, or they may vanish.", "The magnetic order is undecided, since the lowest states are too close to rank with confidence. The spins lie 7.2 Å or more apart and hardly couple, so they would be paramagnetic at all but the lowest temperatures.", "The gap depends on the order: in r²SCAN+U and on the same k-points, another state, with opposed spins and no net moment, has a gap that is 0.12 eV wider.", "The electrons with a U may settle in several states, and this is the lowest that a search found in this cell."]}, "run_times": {"this_property": ["r²SCAN+U single point with density of states (20 atoms, 48 k-points, 384-point k-mesh for the density of states, spin-polarised): 3.8 min on 16 vCPUs (Intel Xeon)."]}}